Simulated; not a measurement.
{"formula": "CrFe5Rh6", "space_group": "Immm", "property": "plasma frequency and Fermi velocity", "method": {"name": "r²SCAN", "program": "The DFT code and BoltzTraP2 26.3.1", "known_error": "In our tests on 28 metals, its plasma frequencies missed the measured ones by 13% in the median and were mostly too high, most of all in the magnets Fe and FeSn, at 1.7 and 2.6 times the measured."}, "notes": ["BoltzTraP2 interpolated the bands from 210 irreducible k-points. The sums over the Fermi surface are at 300 K, without spin–orbit coupling. The plasma frequency is Drude's, unscreened. All electrons are taken to have one mean free path λ, which isn't calculated. Correlations that make electrons heavier are left out.", "These are the figures of the magnetic order that is given, and can change much with that order.", "The remaining notes are on the crystal's structure and ground state.", "r²SCAN puts the magnetic metals Cr, Fe and Co too low in energy beside many of their compounds, so one that has been made can seem unstable, most of all where that element is among its competing phases.", "r²SCAN can give a metal moments that are too large, or that the real one lacks, and can choose the wrong order."], "caution": "The crystal's structure or ground state is in some doubt; see the notes after the results.", "values": {"plasma_frequency_eV": 3.81, "rms_fermi_velocity_1e5_m_per_s": 4.06, "resistivity_times_mean_free_path_1e-16_ohm_m2": 20.0, "lowest_plasma_frequency_eV": 3.66, "highest_plasma_frequency_eV": 4.03, "resistivity_times_mean_free_path_along_best_axis_1e-16_ohm_m2": 18.0, "resistivity_times_mean_free_path_along_worst_axis_1e-16_ohm_m2": 22.6, "spin_polarisation_of_current_percent": 78}, "structure": {"cell": {"a": 4.213, "b": 6.089, "c": 12.635}, "sites": [["Cr", "2a", 0, 0, 0], ["Fe", "2d", 0.5, 0, 0.5], ["Fe", "4i", 0, 0, 0.33], ["Fe", "4j", 0.5, 0, 0.1589], ["Rh", "4h", 0, 0.2341, 0.5], ["Rh", "8l", 0, 0.2574, 0.17]], "relaxed_in": "r²SCAN", "starting_structure": "a calculated one from the Alexandria database"}, "ground_state": {"method": "r²SCAN", "program": "dft", "energy_above_hull_meV_per_atom": 15, "magnetic_order": "ferrimagnetic"}, "notes_on_the_results": {"notes": ["The plasma frequency is 4.03 eV along a, 3.72 along c and 3.66 along b, with a root mean square of 3.81.", "The resistivity times λ is 18.0 × 10⁻¹⁶ Ω m² along a, 19.9 along b and 22.6 along c, with a harmonic mean of 20.0.", "The mean plasma frequency is 3.59 eV for the majority spin and 1.28 eV for the minority spin, which add in squares. In these sums the two spins have 0.09 and 0.36 states per eV and atom, with root-mean-square velocities of 8.44 and 1.53 × 10⁵ m/s. With one relaxation time, the current's spin polarisation is 78%, in favour of the majority spin.", "The remaining notes are on the crystal's structure and ground state.", "The crystal's relaxation moved far from the starting structure.", "Against the structure on which the magnetic orders were first compared, the lowest one's relaxation strains the crystal by up to 1.5% and shifts atoms by up to 0.08 Å.", "The ground state leaves out spin–orbit coupling, which is strong on Rh, and can change or remove the moments, and with them the order and any gap."]}, "run_times": {"this_property": ["r²SCAN single point with band energies, 3 runs (12 atoms, 540 k-points, spin-polarised): from 34 s (bands at 93 k-points) to 50 s (bands at 320 k-points) on 16 vCPUs (AMD EPYC), summing to 2.0 min.", "BoltzTraP2, band interpolation and Boltzmann transport, 2 runs (12 atoms): 32 s (16 bands, 93 irreducible k-points) and 34 s (18 bands, 210 irreducible k-points) on 4 vCPUs (Intel Xeon).", "Together these used 36 vCPU-minutes."]}}